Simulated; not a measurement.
{"formula": "Y2SiSe", "space_group": "I4_1/amd", "property": "surface energy and work function", "of": {"face": "(0 0 1)", "termination": "Y2SiSe, with Y2SiSe at 2.93 Å beneath it as cut"}, "method": {"name": "r²SCAN on a slab", "program": "dft", "known_error": "In our r²SCAN tests, work functions were 0.2 eV too low on average and up to 0.7 (37 faces of 16 crystals), and five elements' mean surface energies within 21% of measurement; compounds' are untested."}, "notes": ["The surface stress is rough: in our test on one face of a metal, it went from 0.8 to 1.9 N/m with the mesh and the thickness.", "The cut breaks 5.9 Y–Se (2.99 Å) and 5.9 Y–Si (2.87 Å) bonds per nm², for the two new faces together.", "The slab is bare and stoichiometric. A learned potential (PET-OMat) chose its cut and starting positions, from which r²SCAN relaxed it. A reconstruction may have been missed, and no other thickness was tried."], "values": {"surface_energy_J_per_m2": 0.75, "work_function_eV": 3.82, "tensile_surface_stress_averaged_over_directions_N_per_m": 1.4, "outer_atoms_move_out_from_slab_middle_A": {"Y": -0.1, "Si": 0.06, "Se": 0.09}}, "structure": {"origin_choice": 2, "cell": {"a": 5.81, "c": 11.712}, "sites": [["Y", "8e", 0, 0.25, 0.1197], ["Si", "4a", 0, 0.75, 0.125], ["Se", "4b", 0, 0.25, 0.375]], "relaxed_in": "r²SCAN", "starting_structure": "a calculated one from the Alexandria database", "slab": {"atoms": 24, "thickness_A": 17.6, "surface_cell": {"a": 5.81, "b": 5.81, "gamma": 90.0}}}, "ground_state": {"method": "r²SCAN", "program": "dft", "energy_above_hull_meV_per_atom": 12, "magnetic_order": "none"}, "run_times": {"this_property": ["The learned potential PET-OMat, first guess at the structure, which DFT may not use (8 atoms): 10 s on 4 vCPUs (Intel Xeon).", "The learned potential PET-OMat, screening and relaxations of candidate slabs, 3 runs (at most 112 atoms): from 26 s (1 face) to 2.1 min (12 faces) on 16 vCPUs (AMD EPYC), summing to 3.2 min.", "r²SCAN relaxation in a fixed cell, 2 runs (24 atoms, 49 k-points, cell with vacuum, 4 steps): 46 to 61 s each on 4 vCPUs.", "r²SCAN relaxation in a fixed cell (32 atoms, 28 k-points, cell with vacuum, 4 steps): 25 s on 16 vCPUs (AMD EPYC).", "r²SCAN single point, 6 runs: from 62 s (8 atoms, 1,300 k-points) to 4.2 min (8 atoms, 1,150 k-points) on 4 vCPUs (Intel Xeon), summing to 13 min.", "Together these used 2.0 vCPU-hours.", "These runs were for 3 cuts of its faces together."]}}